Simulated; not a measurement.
{"material": "amorphous SiO₂/largely crystalline HfO₂ with an oxide layer of 50% Bi and 50% Rb", "family": "dipole layers between amorphous silica and largely crystalline hafnia", "design": {"dopant": "Rb", "codopant": "Bi", "share": 50}, "added_cations_1e14_per_cm2": {"Bi": 3.63, "Rb": 3.63}, "method": "Learned potentials made this structure. NEP89 quenched the two films, and PET-MAD relaxed them, and then, with every mass set to 25 u, melted the middle of the stack at 5000 K, held it at 3200 K for 4.5 ps, cooled it to 1400 K in 9 ps and then to 100 K, and relaxed it. r²SCAN at 500 eV (PAW, Γ point, dipole correction) then relaxed it for up to 12 steps, towards 0.12 eV/Å. Atoms tagged 0 stayed where the potentials put them, and those tagged 2 moved as one body. The undoped stacks' and crystalline oxides' values were calculated beforehand in the DFT code, with the same PAW files. A threshold shift is the vacuum step of a blank, which is the same stack with a layer of HfO₂, less this stack's.", "check_against_measurements": "This method missed its check: for six elements, differences between mean shifts were 0.32 V off, where 0.25 was allowed and predicting no change gives 0.44. That supports a large change's direction, and not its size. The other quantities are unchecked. No measured shift was compared for Bi. No measured shift was compared for Rb.", "limits": "There is no silicon channel, gate metal or fixed charge, and the layer was put at the interface by hand. The potentials have no explicit long-range electrostatics. PET-MAD's energies favour large dipoles more than r²SCAN's do, so it probably exaggerates differences between layers. The slab's free faces can set its gap. The melt's height is fixed by an assumed volume for each oxide, which the added thickness mostly repeats.", "note": "This is one small glass. Its step scatters from glass to glass by 0.6 to 1.2 V, depending on the layer, so only the mean of many is a prediction. A state's shares are as the DFT code divides it among the atoms, and another division would give other shares.", "zero_of_the_shifts": "The blank only adds HfO₂ to HfO₂, which should shift nothing, yet its vacuum step lies 0.26 ± 0.05 V from that of the stack with no layer, for an unknown cause. So the zero of these shifts is unsure by about that much, and those from the blank were mostly more negative than the measured ones.", "threshold_shift_of_all_cells_V": {"mean": -1.422, "standard_error": 0.084, "cells": 125, "mean_from_the_stack_with_no_layer": -1.171}, "r2SCAN": {"vacuum_step_hafnia_less_silica_eV": 0.035, "slab_gap_eV": 3.496, "highest_filled_state_shares": {"O": 0.95, "Si": 0.0, "Hf": 0.05, "Bi": 0.0, "Rb": 0.0}, "lowest_empty_state_shares": {"O": 0.45, "Si": 0.02, "Hf": 0.04, "Bi": 0.45, "Rb": 0.04}, "threshold_shift_V": -1.731, "largest_force_left_eV_per_angstrom": 0.084, "dopants": {"Bi": {"effective_coordination_number": 3.41, "oxygen_bond_angstrom": 2.144, "share_of_its_oxygens_on_Si": 0.18, "share_of_its_oxygens_on_Hf": 0.82}, "Rb": {"effective_coordination_number": 6.83, "oxygen_bond_angstrom": 3.026, "share_of_its_oxygens_on_Si": 0.67, "share_of_its_oxygens_on_Hf": 0.37}}, "Si_O_Si_bridges": 46, "oxygens_on_one_Si": 5, "O_O_bonds": 0}, "structure_from_the_learned_potentials": {"cell_angstrom": [10.5, 10.5, 30.0], "elements": "O O O O O Si Si O O O O O O O Si O O Si O O O Si Si Si Si O O Si O O O Si O Si O O O O O O O Si O O O Si O Si O O Si Si O O Si O Si O O Si Si O O O Si O Si O O Si O Si O O O O Hf Hf O Hf Hf O O O O O O O O Hf O O Hf Hf O Hf O Hf Hf O O O Hf O Hf Hf O Hf O Hf O O O O Hf O Hf Hf O Hf O Hf O Hf O O O O O O O O O O O O O O O Hf Hf Hf O O Bi Rb O Bi O O Bi O O O Rb Bi O O Rb Rb", "tags": "0001000011000001111000010111010011111001001001101011111011010011100111102112122122111112222121222111112112221121221212221112111222121122212121121111111111111111", "positions_angstrom": [[8.595, 2.858, 5.43], [7.49, 2.323, 7.74], [4.572, 2.184, 8.024], [6.106, 4.388, 11.003], [8.938, 7.068, 8.681], [7.246, 3.088, 6.331], [4.482, 1.883, 6.435], [7.182, 4.684, 6.613], [8.255, 0.821, 14.03], [4.575, 0.264, 9.783], [0.291, 10.341, 8.094], [3.583, 8.041, 5.978], [9.866, 8.601, 6.388], [5.073, 6.066, 6.542], [10.054, 2.414, 6.032], [0.105, 4.395, 11.959], [4.472, 6.039, 11.999], [4.898, 1.83, 9.594], [4.114, 2.754, 10.656], [5.875, 2.416, 5.751], [7.478, 7.368, 6.58], [3.532, 6.531, 6.582], [8.811, 2.454, 8.662], [4.406, 7.632, 11.839], [6.568, 6.095, 7.116], [8.454, 3.574, 9.772], [2.321, 9.877, 10.706], [5.107, 2.947, 14.183], [2.935, 6.519, 8.102], [3.333, 4.936, 10.21], [10.207, 0.818, 5.694], [3.209, 9.513, 6.565], [4.294, 3.762, 12.955], [10.058, 8.549, 11.808], [0.651, 9.375, 12.665], [2.701, 0.383, 13.267], [9.15, 1.174, 9.597], [2.65, 5.409, 5.768], [6.499, 6.269, 8.737], [6.447, 1.993, 9.985], [4.184, 0.282, 6.19], [2.167, 3.931, 6.309], [0.843, 5.57, 9.663], [8.343, 9.506, 8.207], [10.048, 2.59, 7.642], [7.763, 6.711, 9.729], [5.747, 1.557, 13.587], [9.527, 10.202, 9.104], [8.658, 5.843, 10.772], [0.786, 3.398, 5.606], [4.455, 4.362, 11.34], [2.26, 9.697, 12.367], [9.852, 9.322, 10.401], [4.291, 8.193, 10.316], [10.336, 5.612, 11.003], [2.064, 4.099, 7.944], [3.569, 9.519, 9.711], [3.15, 8.298, 12.661], [1.741, 9.798, 5.97], [7.185, 3.204, 10.762], [8.673, 8.107, 7.412], [3.147, 9.31, 8.168], [0.183, 7.083, 11.682], [5.788, 8.216, 12.584], [7.138, 8.814, 11.877], [3.262, 2.797, 5.904], [2.335, 5.307, 9.014], [7.194, 8.048, 10.458], [6.99, 10.424, 11.871], [7.186, 1.184, 12.905], [8.598, 8.5, 12.596], [0.245, 10.005, 6.504], [3.93, 2.77, 24.504], [1.535, 2.667, 16.462], [5.152, 2.768, 20.89], [1.489, 2.769, 24.564], [9.374, 0.993, 20.396], [2.638, 4.518, 24.138], [9.138, 8.018, 22.55], [0.729, 6.368, 18.03], [0.05, 6.268, 23.04], [9.179, 9.773, 24.5], [2.348, 5.192, 17.853], [4.186, 2.576, 15.469], [7.503, 7.6, 19.436], [5.27, 9.633, 20.837], [10.051, 6.277, 20.882], [9.178, 2.773, 24.502], [6.737, 2.77, 24.557], [2.637, 1.018, 24.137], [6.418, 1.021, 22.739], [7.373, 4.702, 20.021], [7.884, 4.52, 24.131], [5.478, 4.611, 20.124], [1.488, 9.767, 24.563], [0.051, 2.77, 23.034], [9.141, 1.027, 22.546], [0.67, 0.977, 16.943], [4.19, 1.138, 20.125], [6.3, 3.958, 14.68], [2.424, 7.681, 16.797], [5.635, 0.745, 18.858], [2.637, 8.017, 24.14], [2.196, 7.517, 19.474], [3.237, 3.508, 17.128], [5.3, 6.271, 23.03], [6.414, 4.521, 22.74], [7.885, 8.019, 24.132], [5.498, 7.201, 16.224], [1.33, 9.461, 19.168], [3.89, 1.021, 22.552], [10.481, 6.62, 16.174], [6.738, 6.271, 24.555], [3.931, 9.773, 24.509], [9.115, 8.078, 20.388], [3.889, 8.024, 22.553], [3.833, 8.103, 20.479], [7.887, 1.021, 24.129], [1.166, 1.019, 22.748], [0.053, 9.768, 23.033], [10.053, 4.908, 18.539], [9.284, 4.467, 20.289], [3.382, 2.301, 18.729], [5.3, 2.77, 23.031], [7.193, 10.079, 17.302], [2.116, 10.279, 17.549], [8.041, 9.961, 20.232], [1.164, 4.521, 22.752], [1.49, 6.268, 24.57], [3.933, 6.271, 24.506], [0.012, 9.689, 20.899], [6.738, 9.771, 24.558], [8.238, 2.166, 19.269], [10.253, 2.791, 20.927], [9.135, 4.526, 22.547], [3.886, 4.524, 22.55], [9.179, 6.27, 24.511], [0.144, 0.708, 18.851], [1.166, 8.015, 22.751], [6.475, 9.27, 19.097], [5.299, 9.771, 23.034], [4.025, 6.595, 17.409], [0.281, 9.785, 15.688], [6.416, 8.021, 22.741], [1.225, 7.897, 15.129], [9.071, 4.262, 14.358], [3.763, 5.245, 15.741], [7.169, 1.76, 17.568], [4.854, 4.797, 18.264], [10.285, 8.135, 18.702], [8.588, 9.837, 15.535], [4.935, 6.368, 20.89], [7.717, 2.545, 12.149], [2.848, 10.013, 20.328], [1.36, 2.299, 10.232], [5.347, 5.924, 14.553], [4.786, 8.1, 18.683], [9.148, 1.166, 16.511], [1.73, 2.865, 13.669], [4.259, 10.154, 15.604]]}, "structure_after_r2SCAN": {"cell_angstrom": [10.5, 10.5, 30.0], "elements": "O O O O O Si Si O O O O O O O Si O O Si O O O Si Si Si Si O O Si O O O Si O Si O O O O O O O Si O O O Si O Si O O Si Si O O Si O Si O O Si Si O O O Si O Si O O Si O Si O O O O Hf Hf O Hf Hf O O O O O O O O Hf O O Hf Hf O Hf O Hf Hf O O O Hf O Hf Hf O Hf O Hf O O O O Hf O Hf Hf O Hf O Hf O Hf O O O O O O O O O O O O O O O Hf Hf Hf O O Bi Rb O Bi O O Bi O O O Rb Bi O O Rb Rb", "tags": "0001000011000001111000010111010011111001001001101011111011010011100111102112122122111112222121222111112112221121221212221112111222121122212121121111111111111111", "positions_angstrom": [[8.595, 2.858, 5.43], [7.49, 2.323, 7.74], [4.572, 2.184, 8.024], [6.125, 4.453, 10.927], [8.938, 7.068, 8.681], [7.246, 3.088, 6.331], [4.482, 1.883, 6.435], [7.182, 4.684, 6.613], [8.413, 0.845, 13.87], [4.577, 0.283, 9.784], [0.291, 10.341, 8.094], [3.583, 8.041, 5.978], [9.866, 8.601, 6.388], [5.073, 6.066, 6.542], [10.054, 2.414, 6.032], [0.12, 4.413, 11.965], [4.464, 6.077, 12.001], [4.894, 1.849, 9.598], [4.121, 2.788, 10.652], [5.875, 2.416, 5.751], [7.478, 7.368, 6.58], [3.532, 6.531, 6.582], [8.811, 2.454, 8.662], [4.411, 7.673, 11.83], [6.568, 6.095, 7.116], [8.468, 3.604, 9.736], [2.311, 9.889, 10.668], [5.236, 2.968, 14.176], [2.935, 6.519, 8.102], [3.348, 4.962, 10.205], [10.207, 0.818, 5.694], [3.209, 9.513, 6.565], [4.45, 3.787, 12.932], [10.07, 8.566, 11.8], [0.662, 9.411, 12.633], [2.706, 0.463, 13.185], [9.138, 1.172, 9.595], [2.65, 5.409, 5.768], [6.499, 6.269, 8.737], [6.446, 2.032, 9.968], [4.184, 0.282, 6.19], [2.167, 3.931, 6.309], [0.846, 5.572, 9.664], [8.343, 9.506, 8.207], [10.048, 2.59, 7.642], [7.764, 6.712, 9.73], [5.854, 1.559, 13.59], [9.527, 10.202, 9.104], [8.665, 5.854, 10.773], [0.786, 3.398, 5.606], [4.492, 4.399, 11.324], [2.264, 9.746, 12.328], [9.859, 9.32, 10.387], [4.304, 8.213, 10.301], [10.343, 5.627, 11.01], [2.064, 4.099, 7.944], [3.575, 9.535, 9.703], [3.162, 8.358, 12.637], [1.741, 9.798, 5.97], [7.192, 3.252, 10.721], [8.673, 8.107, 7.412], [3.147, 9.31, 8.168], [0.195, 7.101, 11.669], [5.801, 8.254, 12.561], [7.153, 8.843, 11.849], [3.262, 2.797, 5.904], [2.335, 5.307, 9.014], [7.199, 8.058, 10.44], [7.016, 10.453, 11.81], [7.264, 1.214, 12.837], [8.606, 8.518, 12.573], [0.245, 10.005, 6.504], [4.026, 2.96, 24.353], [1.6, 2.817, 16.344], [5.264, 2.932, 20.75], [1.585, 2.959, 24.414], [9.471, 1.177, 20.243], [2.734, 4.709, 23.988], [9.234, 8.208, 22.399], [0.833, 6.5, 17.99], [0.146, 6.458, 22.889], [9.275, 9.964, 24.349], [2.447, 5.335, 17.735], [4.278, 2.62, 15.431], [7.617, 7.772, 19.275], [5.368, 9.808, 20.692], [10.163, 6.457, 20.708], [9.274, 2.963, 24.352], [6.833, 2.961, 24.406], [2.733, 1.208, 23.987], [6.514, 1.211, 22.588], [7.466, 4.868, 19.862], [7.98, 4.71, 23.98], [5.579, 4.78, 20.018], [1.584, 9.957, 24.412], [0.147, 2.96, 22.883], [9.237, 1.217, 22.396], [0.747, 1.104, 16.789], [4.285, 1.302, 20.022], [6.442, 3.942, 14.687], [2.552, 7.804, 16.671], [5.714, 0.919, 18.718], [2.733, 8.207, 23.989], [2.293, 7.676, 19.348], [3.31, 3.628, 17.045], [5.395, 6.461, 22.879], [6.51, 4.711, 22.589], [7.981, 8.21, 23.981], [5.602, 7.31, 16.073], [1.429, 9.639, 19.032], [3.986, 1.211, 22.402], [10.578, 6.701, 16.122], [6.834, 6.461, 24.405], [4.027, 9.963, 24.359], [9.216, 8.265, 20.24], [3.985, 8.215, 22.402], [3.932, 8.269, 20.336], [7.983, 1.211, 23.979], [1.262, 1.21, 22.598], [0.149, 9.958, 22.882], [10.164, 5.018, 18.414], [9.372, 4.637, 20.16], [3.44, 2.452, 18.644], [5.396, 2.96, 22.88], [7.254, 10.231, 17.17], [2.204, 10.425, 17.392], [8.14, 10.137, 20.089], [1.26, 4.711, 22.602], [1.586, 6.458, 24.42], [4.029, 6.461, 24.356], [0.114, 9.881, 20.748], [6.834, 9.961, 24.407], [8.321, 2.328, 19.112], [10.349, 2.966, 20.777], [9.231, 4.716, 22.397], [3.982, 4.715, 22.399], [9.275, 6.46, 24.36], [0.234, 0.871, 18.69], [1.262, 8.205, 22.6], [6.575, 9.435, 18.972], [5.395, 9.962, 22.883], [4.145, 6.713, 17.291], [0.346, 9.863, 15.591], [6.511, 8.212, 22.59], [1.293, 7.962, 15.052], [9.24, 4.122, 14.578], [3.889, 5.333, 15.614], [7.216, 1.913, 17.433], [4.949, 4.931, 18.157], [10.389, 8.314, 18.563], [8.671, 9.926, 15.45], [5.044, 6.552, 20.748], [7.742, 2.595, 12.092], [2.95, 10.175, 20.183], [1.313, 2.306, 10.324], [5.536, 5.949, 14.474], [4.892, 8.245, 18.54], [9.217, 1.299, 16.358], [1.9, 3.008, 13.609], [4.361, 10.184, 15.556]]}, "run_times": ["melt and quench of 2 cells with the learned potential PET-MAD, 64 runs (160 atoms): 1,852 to 6,949 s each on 4 vCPUs (AMD EPYC, Intel Xeon).", "r²SCAN relaxation, 125 runs (160 atoms): 99 to 931 s each on 16 vCPUs (AMD EPYC, Intel Xeon).", "HSE06 single point, 3 runs (160 atoms): 389 to 431 s each on 16 vCPUs (AMD EPYC)."]}